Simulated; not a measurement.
{"formula": "Hf3ZrAg2", "space_group": "P4mm", "property": "electric field gradients and quadrupole couplings", "method": {"name": "r²SCAN", "program": "dft", "known_error": "In our tests on 74 crystals, 83 quadrupole couplings of various elements lay typically 10% from the measured ones, and within 25% four times in five, though small ones can be far off."}, "notes": ["The gradients are for atoms at rest. Vzz is the tensor's principal value of largest size. A coupling is the size of eQVzz/h, for the isotope's tabulated quadrupole moment Q (Stone, IAEA, INDC(NDS)-0833, 2021). A site's number counts its element's sites in the structure's order.", "Spin–orbit coupling is left out, which can move the gradients at and beside Hf. In our tests it moved some heavy elements' by next to nothing, and Bi's in Bi₂Se₃ by over half."], "caution": "Some of these results are doubtful; see the notes after them.", "structure": {"cell": {"a": 3.222, "c": 11.944}, "sites": [["Hf", "1a", 0, 0, 0], ["Hf", "1a", 0, 0, 0.3256], ["Hf", "1b", 0.5, 0.5, 0.4955], ["Zr", "1b", 0.5, 0.5, 0.8261], ["Ag", "1a", 0, 0, 0.6559], ["Ag", "1b", 0.5, 0.5, 0.162]], "relaxed_in": "r²SCAN", "starting_structure": "a calculated one from the Open Quantum Materials Database"}, "values": {"sites": {"Hf1": {"Vzz_1e21_V_per_m2": 3.39, "asymmetry": 0.0, "Vzz_axis": "along c", "isotope": "177Hf", "quadrupole_coupling_size_MHz": 276, "highest_NQR_line_MHz": 59.1}, "Hf2": {"Vzz_1e21_V_per_m2": 4.8, "asymmetry": 0.0, "Vzz_axis": "along c", "isotope": "177Hf", "quadrupole_coupling_size_MHz": 391, "highest_NQR_line_MHz": 83.8}, "Hf3": {"Vzz_1e21_V_per_m2": 4.05, "asymmetry": 0.0, "Vzz_axis": "along c", "isotope": "177Hf", "quadrupole_coupling_size_MHz": 330, "highest_NQR_line_MHz": 70.8}, "Zr": {"Vzz_1e21_V_per_m2": -0.47, "asymmetry": 0.0, "isotope": "91Zr", "quadrupole_coupling_size_MHz": 2.01, "highest_NQR_line_MHz": 0.604}, "Ag1": {"Vzz_1e21_V_per_m2": -6.26, "asymmetry": 0.0}, "Ag2": {"Vzz_1e21_V_per_m2": -6.84, "asymmetry": 0.0}}}, "ground_state": {"method": "r²SCAN", "program": "dft", "energy_above_hull_meV_per_atom": 0, "magnetic_order": "none"}, "notes_on_the_results": {"notes": ["At Zr, Ag1 and Ag2, a coarser mesh of k-points may change the gradient by up to a quarter, or by 0.04 × 10²¹ V/m² where it is small."]}, "run_times": {"this_property": ["r²SCAN single point with electric field gradients (6 atoms, 3,240 k-points): 31 s on 16 vCPUs (AMD EPYC).", "r²SCAN single point with electric field gradients (6 atoms, 1,536 k-points): 40 s on 4 vCPUs (AMD EPYC).", "Together these used 11 vCPU-minutes."]}}